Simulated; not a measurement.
{"material": "amorphous SiO₂/largely crystalline HfO₂ with an oxide layer of 75% Lu and 25% Sn", "family": "dipole layers between amorphous silica and largely crystalline hafnia", "design": {"dopant": "Sn", "codopant": "Lu", "share": 75}, "added_cations_1e14_per_cm2": {"Lu": 5.44, "Sn": 1.81}, "method": "Learned potentials made this structure. NEP89 quenched the two films, and PET-MAD relaxed them, and then, with every mass set to 25 u, melted the middle of the stack at 5000 K, held it at 3200 K for 4.5 ps, cooled it to 1400 K in 9 ps and then to 100 K, and relaxed it. r²SCAN at 500 eV (PAW, Γ point, dipole correction) then relaxed it for up to 12 steps, towards 0.12 eV/Å. Atoms tagged 0 stayed where the potentials put them, and those tagged 2 moved as one body. The undoped stacks' and crystalline oxides' values were calculated beforehand in the DFT code, with the same PAW files. A threshold shift is the vacuum step of a blank, which is the same stack with a layer of HfO₂, less this stack's.", "check_against_measurements": "This method missed its check: for six elements, differences between mean shifts were 0.32 V off, where 0.25 was allowed and predicting no change gives 0.44. That supports a large change's direction, and not its size. The other quantities are unchecked. No measured shift was compared for Lu. No measured shift was compared for Sn.", "limits": "There is no silicon channel, gate metal or fixed charge, and the layer was put at the interface by hand. The potentials have no explicit long-range electrostatics. PET-MAD's energies favour large dipoles more than r²SCAN's do, so it probably exaggerates differences between layers. The slab's free faces can set its gap. The melt's height is fixed by an assumed volume for each oxide, which the added thickness mostly repeats.", "note": "This is one small glass. Its step scatters from glass to glass by 0.6 to 1.2 V, depending on the layer, so only the mean of many is a prediction. A state's shares are as the DFT code divides it among the atoms, and another division would give other shares.", "zero_of_the_shifts": "The blank only adds HfO₂ to HfO₂, which should shift nothing, yet its vacuum step lies 0.26 ± 0.05 V from that of the stack with no layer, for an unknown cause. So the zero of these shifts is unsure by about that much, and those from the blank were mostly more negative than the measured ones.", "threshold_shift_of_all_cells_V": {"mean": -0.332, "standard_error": 0.072, "cells": 120, "mean_from_the_stack_with_no_layer": -0.061}, "r2SCAN": {"vacuum_step_hafnia_less_silica_eV": -1.896, "slab_gap_eV": 3.681, "highest_filled_state_shares": {"O": 0.93, "Si": 0.03, "Hf": 0.0, "Lu": 0.04, "Sn": 0.0}, "lowest_empty_state_shares": {"O": 0.58, "Si": 0.04, "Hf": 0.1, "Lu": 0.05, "Sn": 0.24}, "threshold_shift_V": 0.794, "largest_force_left_eV_per_angstrom": 0.075, "dopants": {"Lu": {"effective_coordination_number": 5.23, "oxygen_bond_angstrom": 2.219, "share_of_its_oxygens_on_Si": 0.64, "share_of_its_oxygens_on_Hf": 0.5}, "Sn": {"effective_coordination_number": 5.3, "oxygen_bond_angstrom": 2.033, "share_of_its_oxygens_on_Si": 0.55, "share_of_its_oxygens_on_Hf": 0.45}}, "Si_O_Si_bridges": 36, "oxygens_on_one_Si": 24, "O_O_bonds": 0}, "structure_from_the_learned_potentials": {"cell_angstrom": [10.5, 10.5, 29.0], "elements": "O Si O Si O O Si Si O Si O Si O O O O Si O O O O Si Si O O O Si O O O O O Si O O O O Si O O O O Si O O Si Si Si O O O Si O O Si O O O O O O Si Si O O O O O Si Si Si Si O O O O O Hf O Hf O Hf O O O O Hf O O O Hf O O O Hf Hf O O O O O Hf O O O Hf O O O O O Hf Hf Hf Hf Hf Hf O O Hf O O O O Hf Hf O Hf O O Hf O Hf O O O O Hf Hf Hf O O O O Lu O Lu O Sn O Lu O O O O O Lu Lu Lu O O O O O Sn", "tags": "110001111000001110101000011001101010100010010100000011001001111111111100121211121111221212211211111221221222122112122122212212122222111122121211111111111111111111111", "positions_angstrom": [[4.114, 9.61, 12.273], [6.74, 1.165, 10.461], [5.775, 4.204, 5.478], [0.482, 7.724, 6.122], [7.397, 4.171, 7.488], [2.779, 3.683, 9.871], [9.329, 3.367, 14.501], [1.123, 7.648, 15.335], [8.061, 2.405, 14.205], [7.151, 4.893, 6.041], [1.87, 5.605, 8.357], [2.647, 4.184, 8.367], [4.549, 8.046, 6.379], [10.038, 4.964, 7.353], [7.034, 2.49, 9.561], [4.395, 1.457, 16.247], [6.063, 6.774, 9.826], [0.224, 9.252, 5.577], [7.363, 7.758, 9.797], [6.677, 8.81, 7.492], [5.315, 1.416, 11.09], [1.114, 0.074, 6.03], [10.056, 5.0, 5.722], [2.691, 8.866, 8.283], [0.391, 0.531, 7.398], [3.144, 2.065, 11.85], [2.937, 3.619, 11.463], [0.072, 7.45, 7.697], [1.223, 1.496, 5.249], [10.204, 6.245, 9.906], [1.583, 10.467, 11.046], [8.544, 4.627, 5.217], [10.498, 7.421, 11.034], [0.797, 4.043, 5.241], [1.95, 0.358, 16.536], [3.434, 2.932, 5.533], [6.781, 10.305, 9.57], [5.918, 7.465, 7.01], [4.088, 4.281, 7.632], [10.306, 6.548, 5.239], [6.206, 0.514, 14.099], [8.363, 1.619, 7.583], [0.286, 5.98, 8.378], [9.724, 4.451, 13.441], [2.669, 10.062, 6.083], [4.126, 3.0, 15.582], [9.507, 0.617, 8.205], [7.537, 9.067, 8.838], [5.611, 6.534, 8.303], [2.092, 7.518, 6.07], [8.942, 9.605, 8.31], [4.738, 3.371, 6.435], [7.768, 0.97, 11.661], [9.895, 0.936, 9.774], [7.131, 2.637, 7.973], [1.788, 3.089, 7.495], [1.589, 7.378, 11.322], [5.706, 2.26, 7.206], [6.842, 6.506, 6.073], [8.134, 8.944, 13.383], [4.668, 7.242, 10.667], [10.473, 10.449, 10.942], [5.019, 6.006, 11.848], [6.306, 5.559, 10.892], [3.919, 4.832, 11.9], [9.957, 8.91, 10.697], [8.863, 0.463, 15.779], [9.817, 7.017, 12.529], [3.388, 0.234, 15.767], [9.134, 7.827, 13.901], [1.808, 2.898, 5.857], [3.081, 8.616, 6.717], [0.093, 8.603, 19.385], [2.021, 9.011, 23.779], [8.898, 0.207, 20.052], [5.521, 9.009, 23.775], [0.032, 0.223, 18.092], [0.31, 6.645, 19.562], [9.082, 5.696, 20.179], [3.772, 2.612, 23.341], [6.987, 0.139, 17.796], [3.702, 1.358, 19.722], [9.024, 3.914, 15.994], [8.48, 6.868, 15.024], [3.774, 4.081, 21.95], [7.274, 4.08, 21.959], [5.802, 4.135, 18.159], [2.03, 6.568, 23.723], [4.995, 7.506, 18.536], [0.271, 4.084, 21.962], [7.271, 2.607, 23.345], [2.372, 7.724, 19.326], [5.549, 0.112, 20.134], [9.021, 6.567, 23.73], [3.774, 6.355, 19.608], [0.106, 1.653, 19.642], [2.176, 2.644, 19.428], [2.327, 7.41, 14.263], [3.808, 4.87, 18.216], [2.025, 3.76, 23.771], [7.275, 1.355, 21.759], [5.528, 9.397, 18.498], [3.78, 6.609, 21.764], [0.264, 1.358, 21.764], [4.332, 2.81, 14.011], [5.524, 5.198, 22.247], [0.269, 9.33, 21.965], [7.274, 6.608, 21.768], [7.235, 2.7, 17.9], [3.77, 9.329, 21.958], [9.019, 3.759, 23.779], [9.186, 5.812, 16.586], [1.891, 4.069, 17.988], [3.773, 7.86, 23.351], [1.734, 9.398, 18.415], [0.271, 7.863, 23.358], [9.021, 5.2, 22.254], [0.372, 2.684, 17.724], [5.523, 1.316, 23.711], [7.272, 7.86, 23.355], [3.77, 1.354, 21.759], [9.026, 7.197, 18.067], [7.274, 9.327, 21.96], [5.523, 6.565, 23.724], [8.179, 0.434, 13.457], [0.27, 2.612, 23.349], [5.294, 2.603, 19.48], [5.522, 10.443, 22.242], [0.274, 6.61, 21.773], [9.019, 9.011, 23.783], [2.02, 10.447, 22.247], [5.519, 3.757, 23.771], [7.404, 6.563, 19.499], [7.193, 8.52, 19.377], [8.985, 2.698, 19.881], [7.258, 5.46, 17.784], [2.02, 1.32, 23.715], [9.02, 10.447, 22.248], [7.332, 1.585, 19.594], [2.025, 5.2, 22.249], [5.463, 3.675, 16.216], [9.018, 1.316, 23.722], [4.249, 9.377, 15.85], [5.697, 5.396, 20.042], [6.9, 1.686, 16.062], [5.222, 6.678, 13.256], [8.87, 9.339, 18.32], [3.692, 10.292, 18.399], [0.109, 1.273, 16.356], [0.206, 2.336, 14.636], [4.205, 8.347, 13.941], [1.41, 8.239, 16.777], [2.712, 3.523, 16.173], [0.426, 5.447, 17.883], [2.928, 0.526, 14.201], [1.934, 5.318, 20.058], [1.419, 1.573, 12.948], [2.937, 8.88, 10.425], [0.932, 5.61, 13.258], [0.474, 6.13, 15.363], [10.456, 8.552, 14.586], [1.556, 3.823, 12.301], [1.89, 0.195, 20.135], [10.113, 0.508, 12.462], [4.621, 1.043, 12.885]]}, "structure_after_r2SCAN": {"cell_angstrom": [10.5, 10.5, 29.0], "elements": "O Si O Si O O Si Si O Si O Si O O O O Si O O O O Si Si O O O Si O O O O O Si O O O O Si O O O O Si O O Si Si Si O O O Si O O Si O O O O O O Si Si O O O O O Si Si Si Si O O O O O Hf O Hf O Hf O O O O Hf O O O Hf O O O Hf Hf O O O O O Hf O O O Hf O O O O O Hf Hf Hf Hf Hf Hf O O Hf O O O O Hf Hf O Hf O O Hf O Hf O O O O Hf Hf Hf O O O O Lu O Lu O Sn O Lu O O O O O Lu Lu Lu O O O O O Sn", "tags": "110001111000001110101000011001101010100010010100000011001001111111111100121211121111221212211211111221221222122112122122212212122222111122121211111111111111111111111", "positions_angstrom": [[4.217, 9.468, 12.105], [6.8, 1.148, 10.429], [5.775, 4.204, 5.478], [0.482, 7.724, 6.122], [7.397, 4.171, 7.488], [2.738, 3.66, 9.861], [9.282, 3.241, 14.273], [1.044, 7.492, 15.206], [8.026, 2.283, 13.933], [7.151, 4.893, 6.041], [1.87, 5.605, 8.357], [2.647, 4.184, 8.367], [4.549, 8.046, 6.379], [10.038, 4.964, 7.353], [7.094, 2.495, 9.563], [4.288, 1.345, 16.169], [6.068, 6.748, 9.827], [0.224, 9.252, 5.577], [7.329, 7.782, 9.821], [6.677, 8.81, 7.492], [5.485, 1.573, 11.191], [1.114, 0.074, 6.03], [10.056, 5.0, 5.722], [2.691, 8.866, 8.283], [0.391, 0.531, 7.398], [3.146, 1.826, 11.635], [3.01, 3.43, 11.42], [0.072, 7.45, 7.697], [1.223, 1.496, 5.249], [10.138, 6.187, 9.87], [1.57, 10.314, 11.052], [8.544, 4.627, 5.217], [10.437, 7.347, 10.997], [0.797, 4.043, 5.241], [1.837, 0.198, 16.326], [3.434, 2.932, 5.533], [6.711, 10.328, 9.483], [5.918, 7.465, 7.01], [4.088, 4.281, 7.632], [10.306, 6.548, 5.239], [6.181, 0.405, 14.031], [8.363, 1.619, 7.583], [0.286, 5.98, 8.378], [9.728, 4.328, 13.237], [2.669, 10.062, 6.083], [3.957, 2.845, 15.462], [9.507, 0.617, 8.205], [7.537, 9.067, 8.838], [5.611, 6.534, 8.303], [2.092, 7.518, 6.07], [8.942, 9.605, 8.31], [4.738, 3.371, 6.435], [7.863, 0.721, 11.533], [9.94, 0.895, 9.774], [7.131, 2.637, 7.973], [1.788, 3.089, 7.495], [1.529, 7.254, 11.285], [5.706, 2.26, 7.206], [6.842, 6.506, 6.073], [8.045, 8.781, 13.291], [4.614, 7.086, 10.636], [10.462, 10.365, 10.93], [5.031, 5.871, 11.808], [6.382, 5.555, 10.897], [4.074, 4.583, 11.838], [9.909, 8.841, 10.678], [8.796, 0.369, 15.593], [9.744, 6.893, 12.446], [3.361, 0.051, 15.75], [9.05, 7.663, 13.792], [1.808, 2.898, 5.857], [3.081, 8.616, 6.717], [-0.117, 8.49, 19.179], [1.843, 8.875, 23.553], [8.725, 0.063, 19.82], [5.343, 8.873, 23.549], [-0.102, 0.096, 17.878], [0.128, 6.535, 19.357], [8.897, 5.57, 19.961], [3.594, 2.476, 23.115], [6.852, 0.086, 17.568], [3.548, 1.241, 19.513], [8.869, 3.741, 15.768], [8.376, 6.675, 14.873], [3.596, 3.945, 21.724], [7.095, 3.944, 21.733], [5.624, 4.039, 17.958], [1.852, 6.432, 23.497], [4.743, 7.433, 18.329], [0.092, 3.948, 21.736], [7.092, 2.471, 23.119], [2.145, 7.601, 19.229], [5.365, -0.029, 19.87], [8.842, 6.431, 23.504], [3.589, 6.252, 19.396], [-0.084, 1.52, 19.445], [2.014, 2.513, 19.253], [2.279, 7.328, 14.16], [3.638, 4.784, 17.993], [1.846, 3.624, 23.545], [7.097, 1.219, 21.533], [5.323, 9.295, 18.125], [3.601, 6.473, 21.539], [0.085, 1.222, 21.538], [4.018, 2.564, 13.891], [5.346, 5.062, 22.021], [0.09, 9.194, 21.739], [7.096, 6.472, 21.542], [7.071, 2.64, 17.734], [3.592, 9.193, 21.732], [8.841, 3.622, 23.553], [9.048, 5.629, 16.432], [1.73, 3.955, 17.854], [3.594, 7.724, 23.126], [1.557, 9.263, 18.274], [0.093, 7.727, 23.132], [8.843, 5.063, 22.029], [0.199, 2.575, 17.553], [5.344, 1.179, 23.485], [7.093, 7.724, 23.129], [3.592, 1.218, 21.533], [8.88, 7.067, 17.86], [7.095, 9.191, 21.734], [5.344, 6.429, 23.498], [8.184, 0.264, 13.367], [0.091, 2.475, 23.123], [5.116, 2.499, 19.279], [5.344, 10.307, 22.016], [0.095, 6.474, 21.547], [8.841, 8.874, 23.557], [1.841, 10.31, 22.022], [5.34, 3.621, 23.546], [7.238, 6.462, 19.273], [6.982, 8.399, 19.033], [8.803, 2.545, 19.685], [7.095, 5.347, 17.568], [1.841, 1.183, 23.49], [8.841, 10.311, 22.022], [7.134, 1.436, 19.365], [1.846, 5.064, 22.023], [5.303, 3.582, 15.99], [8.839, 1.18, 23.496], [4.323, 9.242, 15.947], [5.524, 5.295, 19.811], [6.887, 1.673, 15.863], [5.107, 6.579, 13.215], [8.692, 9.232, 18.047], [3.487, 10.197, 18.186], [0.039, 1.174, 16.178], [0.169, 2.241, 14.489], [4.164, 8.298, 13.896], [1.358, 8.067, 16.65], [2.546, 3.347, 16.057], [0.252, 5.307, 17.697], [3.035, 0.11, 14.12], [1.758, 5.168, 19.828], [1.52, 1.386, 12.922], [2.923, 8.752, 10.392], [0.943, 5.482, 13.107], [0.404, 5.976, 15.2], [10.35, 8.401, 14.509], [1.686, 3.645, 12.345], [1.723, 0.068, 19.94], [10.145, 0.396, 12.47], [4.64, 0.871, 12.778]]}, "run_times": ["melt and quench of 2 cells with the learned potential PET-MAD, 64 runs (165 atoms): 3,863 to 7,156 s each on 4 vCPUs (AMD EPYC).", "r²SCAN relaxation, 128 runs (165 atoms): 141 to 1,082 s each on 16 vCPUs (AMD EPYC, Intel Xeon).", "HSE06 single point, 4 runs (165 atoms): 471 to 678 s each on 16 vCPUs (AMD EPYC)."]}